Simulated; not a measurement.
{"subject": "Segregation of Si to the coincidence interface of Ir(111) with O-terminated α-quartz SiO2(0001)", "series": ["Guests at the coincidence interface of Ir(111) with O-terminated α-quartz SiO2(0001), in which the guest changes", "Si at the interfaces of Ir (fcc), in which the other material or the faces that meet changes"], "method": "Plane-wave PAW r²SCAN, at a cutoff of 570 eV, with no spin–orbit coupling, zero-point energy or entropy. The periodic cell has 146 sites and one guest for every 0.83 nm² of the interface, 9.8 Å from its images. Its size is fixed, and its second interface, whose atoms are held, is 12.7 Å away across the Ir. The learned potential PET-MAD proposed forms at the interface from 100 starts. r²SCAN relaxed 7 of those forms, mostly the likeliest to be lowest. The perfect crystal, in a cell of 108 sites, was searched likewise. The starts had the guest both on sites and in holes, and an atom that it replaces goes to the perfect crystal. A guest beside a vacancy wasn't tried, and a large one may lie lower there. Nor was it tried on the sites of the SiO2 or inside that, where it may lie lower. Relaxations ran to 0.015 eV/Å, looser than the program's default, on 6 k-points with a Gaussian smearing of 0.25 eV. Each energy is a single point on 31 k-points, at a smearing of 0.15 eV, with a search for lower electronic states, extrapolated to no smearing. In those the program solves a few k-points and interpolates to the rest, which isn't its default, and the search's trials take a coarser mesh. The other cells' meshes are about as dense. The other methods are such single points on r²SCAN's lowest structures, scaled to their own volume of Ir: PBEsol (510 eV, lengths × 0.9959) and RPBE (510 eV, lengths × 1.011). Neighbours are an element's atoms up to 1.25 times as far as its nearest. A segregation energy is a form's energy less that of the guest's lowest form in the perfect crystal, so a negative one means that the interface binds it. Whether the guest would dissolve or precipitate isn't tested.", "known_errors": "In our tests on 6 cases at interfaces, twice the area moved the lowest segregation energy by 0.04 eV on average (8% of the mean size, and at most 0.11 eV), and the change in the work of separation by 0.07 eV on average (8% of the mean size, and at most 0.18 eV). Harder searches on other potentials found a form over 0.05 eV lower, in the bulk or at the interface, in none of 20 random cases, and on the faces in 4 of 20. None of those tests had a compound wire or SiO2. ", "lab_check": "Too few measurements could be compared to pass or fail our segregation energies at interfaces. Against the only one, a loosely measured enthalpy at Al's interface with Al₂O₃, r²SCAN bound the guest too weakly, by 57% of the measured size.", "clean_interface": {"method": "r²SCAN", "surface_cells_of_wire_and_partner": [13, 4], "angle_between_their_shortest_lattice_vectors_deg": 13.9, "wire_strain_percent": 0, "partner_principal_strains_percent": [-0.4, -0.4], "wire_thickness_A": 12.7, "partner_thickness_A": 11.1, "wire_atoms_in_a_full_layer": 13, "wire_atoms_added_at_the_interface": 0, "wires_outer_layers": [{"atoms": 13, "spacing_from_the_partners_first_layer_A": 1.86}], "pairs_across_the_interface": {"Ir-O": {"shortest_A": 1.94, "within_2.48_A": {"pairs_per_nm2": 14.4, "mean_A": 2.1}}, "Ir-Si": {"shortest_A": 3.01, "within_3.02_A": {"pairs_per_nm2": 1.2, "mean_A": 3.01}}}, "work_of_parting_one_layer_within_the_wire_J_m2": 5.17, "bonds_that_the_partners_bare_face_formed_A": {"O-O": [1.6, 1.61, 1.61, 1.61]}, "partner": "Every layer of it has distorted, by 0.25 to 0.74 Å.", "found_by": "learned potentials' searches over translations and the number of the wire's atoms, with the lowest forms relaxed in r²SCAN. The orientation and termination were chosen, and the interface was kept sharp."}, "doubts": ["Some of these results are doubtful; see the notes after them."], "in_the_perfect_crystal": [{"form": "in place of Ir", "r²SCAN": {"site_without_the_guest": {"neighbours": "12 Ir at a mean 2.72 Å", "Voronoi_volume_A3": 14.2}, "guest_to_neighbours_A": {"Ir": [2.7, 2.7, 2.7, 2.7, 2.7, 2.7, 2.7, 2.7, 2.7, 2.7, 2.7, 2.7]}, "guest_Voronoi_volume_A3": 13.9, "largest_move_of_the_host_A": 0.02, "guest_Bader_charge_e": 1.0}}], "at_the_interface": [{"form": "interstitial, 1.1 Å from the plane, towards the SiO2", "such_places_per_nm2": 1.2, "r²SCAN": {"nearest_site_of_the_clean_cell_A": 1.87, "guest_to_neighbours_A": {"O": [1.62, 1.67, 1.68]}, "guest_Voronoi_volume_A3": 9.5, "largest_move_of_the_host_A": 1.75, "guest_Bader_charge_e": 3.04, "segregation_energy_eV": -4.09}}, {"form": "interstitial, 1.1 Å from the plane, towards the SiO2", "such_places_per_nm2": 1.2, "r²SCAN": {"nearest_site_of_the_clean_cell_A": 1.68, "guest_to_neighbours_A": {"O": [1.62, 1.65, 1.66]}, "guest_Voronoi_volume_A3": 9.4, "largest_move_of_the_host_A": 1.68, "guest_Bader_charge_e": 3.05, "segregation_energy_eV": -4.06}}, {"form": "interstitial, 1.1 Å from the plane, towards the SiO2", "such_places_per_nm2": 1.2, "r²SCAN": {"nearest_site_of_the_clean_cell_A": 1.45, "guest_to_neighbours_A": {"O": [1.65, 1.65, 1.78]}, "guest_Voronoi_volume_A3": 9.5, "largest_move_of_the_host_A": 1.64, "guest_Bader_charge_e": 2.84, "segregation_energy_eV": -3.46}}, {"form": "interstitial, 1.0 Å from the plane, towards the SiO2", "such_places_per_nm2": 1.2, "r²SCAN": {"nearest_site_of_the_clean_cell_A": 1.76, "guest_to_neighbours_A": {"O": [1.61, 1.66, 1.68]}, "guest_Voronoi_volume_A3": 9.2, "largest_move_of_the_host_A": 1.62, "guest_Bader_charge_e": 3.07, "segregation_energy_eV": -3.22}}, {"form": "interstitial, 1.0 Å from the plane, towards the SiO2", "such_places_per_nm2": 1.2, "r²SCAN": {"nearest_site_of_the_clean_cell_A": 1.53, "guest_to_neighbours_A": {"O": [1.62, 1.73, 2.01]}, "guest_Voronoi_volume_A3": 10.4, "largest_move_of_the_host_A": 1.16, "guest_Bader_charge_e": 2.68, "segregation_energy_eV": -3.22}}, {"form": "interstitial, 1.0 Å from the plane, towards the SiO2", "such_places_per_nm2": 1.2, "r²SCAN": {"nearest_site_of_the_clean_cell_A": 1.43, "guest_to_neighbours_A": {"O": [1.63, 1.74, 1.94]}, "guest_Voronoi_volume_A3": 10.3, "largest_move_of_the_host_A": 1.01, "guest_Bader_charge_e": 2.7, "segregation_energy_eV": -3.12}}], "lowest_form": {"segregation_energy_eV": {"r²SCAN": -4.09, "PBEsol": -3.52, "RPBE": -3.4}, "agreement": "The methods agree on the sign. In r²SCAN, PBEsol and RPBE the interface binds the guest. They span 0.69 eV, or 17% of the largest."}, "cohesion": {"method": "The cell is parted between its two materials by 13 Å of vacuum, with a dipole correction, and relaxed. The change in the work of separation is the guest's energy on the faces less that in its lowest form at the interface (Rice and Wang's measure), so a positive one strengthens it and a negative one embrittles it. This is ideal brittle parting, with no plasticity, and it matters only as far as the guest gathers there. r²SCAN relaxed 3 of the potential's forms on the faces. The two materials stay joined at the cell's second interface.", "lab_check": "This sort missed its lab check, of the sign of a guest's effect on adhesion. With the guest in the lowest form that counted on either face, r²SCAN (in some cases r²SCAN+rVV10) had the right sign in 12 of 13 cases where it lowers a measured adhesion, and in 6 of 11 where it raises one (3 of 11 before we found values on oxides' faces unsound, and stopped counting them). With the guest kept on the wire's face those were 9 of 13 and 9 of 11. Most of the measurements are loose, and a bare face can be far more reactive than a real one.", "doubts": ["The bare oxygen-rich face is far more reactive than a real one, and the lowest way of pairing its oxygens wasn't searched for.", "Some of these results are doubtful; see the notes after them."], "with_the_guest_on_the_face_of_the_wire": {"form": "added, 1.7 Å beyond the outermost plane of the face of Ir", "r²SCAN": {"guest_to_neighbours_A": {"Ir": [2.34, 2.34, 2.34]}, "largest_move_of_the_host_A": 0.12, "guest_Bader_charge_e": 1.13, "change_in_work_function_eV": -0.22, "segregation_energy_eV": -0.97}, "change_in_work_of_separation_eV_per_guest": {"r²SCAN": 3.12, "PBEsol": 2.66, "RPBE": 2.5}, "at_this_coverage": {"r²SCAN": {"J_m2": 0.6, "percent_of_the_clean_work": 17.2}}, "agreement": "The methods agree on the sign. In r²SCAN, PBEsol and RPBE it raises the work of this parting, which may not be the easiest. They span 0.62 eV, or 20% of the largest."}, "with_the_guest_on_the_face_of_the_other_material": "No value is given. That parting may be the easier one.", "notes_on_the_results": {"doubts": ["So its faces are metastable, and the value of a guest that disturbs them is unsure by up to about 3.6 eV."]}}, "structure": {"about": "The lowest form at the interface, relaxed in r²SCAN, in Å, from the guest outwards. The interface is normal to z.", "cell": [[9.515, 2.354, 0.0], [-6.797, 7.063, 0.0], [0.9, 0.048, 23.887]], "atoms": "Si 0.00 0.00 0.00; O -0.99 -0.62 1.12; O 0.24 1.65 0.17; O 1.60 -0.50 0.18; Ir -0.86 -0.42 -2.08; Ir 1.89 -0.43 -2.06; Ir 0.51 1.92 -2.04; Si -1.58 -2.16 1.22; Si -0.63 2.86 0.93; O -1.98 2.07 1.33; Si 2.79 -1.40 0.93; O -1.74 -2.93 -0.17; Ir 0.48 -2.76 -2.14; O -0.40 -2.91 2.03; Ir -2.26 1.89 -2.09; O 2.13 -1.94 2.29; Si 0.75 -2.32 3.00; O 1.53 1.24 3.37; O 0.24 3.23 2.24; O 0.23 -1.02 3.81; Ir -2.22 -2.76 -2.05; O 3.16 -2.63 -0.01; Ir -3.61 -0.39 -2.00; O 2.75 2.72 1.62; O -0.78 4.13 0.00; O -2.97 -2.23 2.00; O 4.01 -0.43 1.37; Si 1.67 2.74 2.81; Ir 0.48 0.33 -4.25; Ir 3.28 1.90 -2.04; Si -3.12 1.85 2.45; O -2.96 0.48 3.29; Si 0.89 0.28 4.51; Ir 3.22 -2.78 -2.00; Ir -0.89 -2.03 -4.26; Ir -2.27 0.33 -4.23; O -5.02 -0.29 -0.23; Ir 1.85 -2.02 -4.24; Ir 4.58 -0.44 -2.10; Ir -0.88 2.69 -4.22; O -4.51 1.73 1.63; Ir 1.85 2.67 -4.16; Ir 3.20 0.33 -4.23; O -0.30 1.05 5.28; O 1.02 -3.56 3.98; O -2.95 3.06 3.50; Si -5.59 0.96 0.70; Si 5.10 -0.30 2.57; Ir -4.97 1.99 -2.10; Si -3.79 -0.39 4.37; O 2.11 3.76 3.97; Ir -3.58 -2.02 -4.21; O 2.07 -0.16 5.51; O 4.76 0.89 3.62; O -2.71 -1.08 5.35; Ir -3.59 2.70 -4.21; O -1.49 -3.36 4.94; O -0.84 3.60 5.09; O 5.15 -1.71 3.35; Si -0.20 -4.31 4.73; Ir 4.58 -2.04 -4.18; Ir -4.95 0.35 -4.26; O -6.20 2.07 -0.35; Ir 0.47 -1.24 -6.43; Si -0.28 2.45 6.09; Ir -0.89 1.11 -6.43; Si -1.89 -2.27 6.06; Ir 1.84 1.11 -6.42; Ir 5.93 -2.82 -1.99; O 3.59 -2.31 5.43; Ir -2.25 -1.25 -6.42; Si 4.64 -2.88 4.34; O -0.56 -1.73 6.80; O -4.78 0.54 5.24; Si 2.92 -1.21 6.39; O 1.27 2.63 6.56; Ir 3.19 -1.25 -6.42; Ir 0.47 3.46 -6.42; Ir -0.89 -3.62 -6.46; Ir -3.61 1.10 -6.45; Ir 1.84 -3.60 -6.43; Ir -2.23 3.47 -6.44; O -1.21 2.43 7.39; O 1.95 -1.93 7.47; Ir 4.55 1.11 -6.45; Ir -6.33 2.70 -4.28; Ir -7.61 1.92 -2.05; O -3.80 2.21 6.98; O 4.09 -0.43 7.15; Si 0.44 -2.06 8.03; Si -5.13 1.46 6.52; Ir 7.28 -2.03 -4.16; Si 2.13 2.63 7.94; Ir -0.89 -0.48 -8.64; Si -2.65 2.23 8.09; Ir 5.91 -1.24 -6.43; Ir 1.83 -0.48 -8.67; Ir 0.47 1.88 -8.66; Ir -6.33 1.10 -6.43; Ir 0.46 -2.84 -8.67; Ir -2.25 1.87 -8.66; O 2.34 1.24 8.76; O -6.32 2.49 6.16; O 0.16 -0.89 9.19; O -2.60 0.87 8.96; Ir -2.25 -2.83 -8.67; Ir 3.18 1.87 -8.65; Ir -3.62 -0.48 -8.68; O 0.16 -3.46 8.79; Ir 3.19 -2.83 -8.63; O -5.82 0.64 7.71; Si 5.39 -0.29 8.08; O 1.32 3.65 8.92; Ir 4.55 -0.48 -8.65; O 6.68 -0.59 7.17; O -4.12 -1.23 8.86; Ir -4.98 1.89 -8.65; O -2.89 3.48 9.13; O 5.42 -1.44 9.25; Ir 5.91 -2.83 -8.66; Ir 0.48 0.32 -10.85; Ir -0.01 1.14 10.92; Ir -1.31 -1.26 10.87; Ir 1.36 -1.23 10.87; Ir -2.26 0.30 -10.84; Ir -0.89 -2.06 -10.84; Ir 2.67 1.15 10.75; Ir 1.81 -2.04 -10.90; Ir -0.90 2.68 -10.91; Ir -2.72 1.06 10.91; Ir 1.81 2.67 -10.87; Ir 3.16 0.31 -10.91; Ir 0.03 -3.59 10.79; Ir 1.33 3.51 10.84; Ir -1.42 3.41 10.89; Ir -4.11 -1.21 10.83; Ir -3.61 -2.04 -10.92; Ir 4.08 -1.24 10.88; Ir -7.69 1.87 -8.64; Ir -3.63 2.64 -10.83; Ir 2.74 -3.62 10.84; Ir 4.54 -2.05 -10.81; Ir -4.99 0.29 -10.87; Ir -5.44 1.13 10.89; Ir 6.74 -1.25 10.87; Ir -6.34 2.67 -10.90; Ir 7.26 -2.04 -10.92"}, "notes_on_the_results": {"doubts": ["A form that counts at the interface moves three or more of the host's atoms by over 0.6 Å in this narrow cell, so its energy may depend on the coverage. "]}, "run_times": ["relaxations with the learned potential PET-MAD, which propose the guest's sites, 3 runs (108 to 146 atoms): 82 to 1,152 s each on 16 vCPUs (AMD EPYC, AMD EPYC 9755).", "r²SCAN relaxation, 3 runs (108 to 109 atoms): 135 to 158 s each on 8 vCPUs (AMD EPYC).", "r²SCAN single point, with a search for lower electronic states, in the DFT code, 2 runs (108 atoms): 302 s each on 16 vCPUs (AMD EPYC).", "PBEsol stresses of the perfect crystal, for its lattice, in the DFT code (1 atoms): 5 s on 16 vCPUs (AMD EPYC).", "PBEsol single point, with a search for lower electronic states, in the DFT code, 4 runs (108 to 146 atoms): 22 to 30 s each on one H200.", "RPBE stresses of the perfect crystal, for its lattice, in the DFT code (1 atoms): 5 s on 16 vCPUs (AMD EPYC).", "RPBE single point, with a search for lower electronic states, in the DFT code (108 atoms): 33 s on one H200.", "RPBE single point, with a search for lower electronic states, in the DFT code, 5 runs (108 to 147 atoms): 24 to 38 s each on one H100.", "r²SCAN relaxation, 8 runs (145 to 147 atoms): 18 to 39 s each on one H100.", "r²SCAN relaxation, 9 runs (146 to 147 atoms): 495 to 922 s each on 16 vCPUs (AMD EPYC, AMD EPYC 9755).", "r²SCAN relaxation, 4 runs (146 atoms): 22 to 28 s each on one H200.", "r²SCAN single point, with a search for lower electronic states, in the DFT code, 5 runs (146 to 147 atoms): 48 to 72 s each on one H200.", "r²SCAN single point, with a search for lower electronic states, in the DFT code, 5 runs (147 atoms): 50 to 81 s each on one H100.", "PBEsol single point, with a search for lower electronic states, in the DFT code, 2 runs (147 atoms): 23 to 35 s each on one H100."]}